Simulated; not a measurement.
{"formula": "TeSO5", "space_group": "P-1", "property": "dielectric response", "method": {"name": "r²SCAN perturbation theory for the field, and r²SCAN+rVV10 finite displacements for the vibrations, at 0 K", "program": "dft", "known_error": "In our tests against measurements, in r²SCAN, electronic permittivities of main-group and closed-shell compounds were typically 4% too high (65 crystals), and static ones from 20 to 40 were 16% off (20, mostly measured at room temperature)."}, "notes": ["The indices and the reflectance, at normal incidence, hold well below the gap and above the vibrations, and the polarisability is by Clausius and Mossotti's relation. A single permittivity is a mean over directions, and the single index and the reflectance follow from the mean electronic permittivity. The principal indices are listed lowest first, and the birefringence is their spread.", "Tensors have x along a and y in the plane of a and b, and a Born tensor is that of the atom at its site's listed position, with a row for each direction of the field. An element's sites are numbered in the structure's order.", "The listed frequencies are harmonic, at Γ and transverse, with each degenerate set given once. Stability away from Γ wasn't calculated.", "The values leave out spin–orbit coupling.", "The remaining notes are on the crystal's structure and ground state.", "The gap in r²SCAN+rVV10 is typically 20 to 30% too narrow, by our tests.", "With spin–orbit coupling a gap in r²SCAN+rVV10 is usually too narrow, so it needn't be nearer the real one than the gap without."], "caution": "The crystal's structure or ground state is in some doubt; see the notes after the results.", "values": {"static_permittivity": 21.1, "electronic_permittivity": 3.59, "ionic_permittivity": 17.5, "refractive_index": 1.89, "principal_refractive_indices": [1.826, 1.859, 1.995], "birefringence": 0.168, "reflectance_below_the_gap": 0.096, "electronic_polarisability_Å3_per_formula_unit": 10.3, "static_permittivity_tensor": [[16.5, -2.01, -11.8], [-2.01, 9.41, 4.36], [-11.8, 4.36, 37.3]], "electronic_permittivity_tensor": [[3.55, 0, -0.21], [0, 3.35, 0.07], [-0.21, 0.07, 3.87]], "born_charges_e": [{"site": "Te1", "mean": 5.11, "tensor": [[4.72, 1.06, -0.92], [0.55, 4.42, 0.12], [0.03, 0.55, 6.2]]}, {"site": "Te2", "mean": 5.1, "tensor": [[4.94, -1.02, -0.39], [0.05, 4.8, -0.23], [-0.97, -0.16, 5.57]]}, {"site": "Te3", "mean": 5.54, "tensor": [[5.93, 0.02, -0.22], [0.63, 4.94, 0.77], [-1.08, 0.11, 5.75]]}, {"site": "Te4", "mean": 5.14, "tensor": [[5.11, 0.33, -0.54], [-1.01, 4.29, 0.11], [-0.4, 0.35, 6.02]]}, {"site": "S1", "mean": 4.11, "tensor": [[3.72, 0.74, -1.28], [0.12, 3.56, 0.18], [0.1, -1.22, 5.05]]}, {"site": "S2", "mean": 4.31, "tensor": [[3.74, -0.7, 0.17], [0.38, 3.86, -0.11], [-0.74, 1.4, 5.31]]}, {"site": "S3", "mean": 4.0, "tensor": [[3.64, 0.3, -0.33], [-0.17, 3.59, 0.36], [-1.86, -1.41, 4.77]]}, {"site": "S4", "mean": 4.44, "tensor": [[4.6, -1.03, -1.11], [-0.57, 3.45, -0.08], [0.72, 1.28, 5.28]]}, {"site": "O1", "mean": -2.06, "tensor": [[-2.06, 0.27, 1.17], [0.18, -0.89, 0.01], [1.26, -0.02, -3.24]]}, {"site": "O2", "mean": -1.44, "tensor": [[-0.95, 0.18, 0.36], [0.34, -2.03, -0.56], [0.16, -0.33, -1.35]]}, {"site": "O3", "mean": -1.99, "tensor": [[-1.46, -0.8, 1.42], [-0.47, -1.54, 0.78], [1.03, 1.2, -2.98]]}, {"site": "O4", "mean": -2.13, "tensor": [[-3.56, 0.55, -0.38], [0.62, -1.55, 0.04], [-0.56, -0.16, -1.27]]}, {"site": "O5", "mean": -1.91, "tensor": [[-1.0, -0.41, -0.11], [-0.35, -3.6, -0.61], [-0.12, -0.67, -1.13]]}, {"site": "O6", "mean": -1.99, "tensor": [[-1.27, 0.19, 0.51], [0.13, -1.02, -0.57], [0.15, -0.71, -3.67]]}, {"site": "O7", "mean": -1.48, "tensor": [[-0.91, 0.11, 0.15], [0.2, -2.05, -0.66], [0.38, -0.4, -1.49]]}, {"site": "O8", "mean": -2.04, "tensor": [[-1.0, -0.42, 0.62], [-0.26, -1.54, 0.73], [0.95, 1.29, -3.58]]}, {"site": "O9", "mean": -1.59, "tensor": [[-1.7, -0.2, -0.25], [-0.15, -1.07, -0.31], [-0.15, -0.01, -1.99]]}, {"site": "O10", "mean": -2.03, "tensor": [[-3.7, 0.58, -1.0], [1.62, -1.19, 0.55], [-0.88, 0.12, -1.19]]}, {"site": "O11", "mean": -2.17, "tensor": [[-4.23, -0.16, -1.35], [-1.22, -0.83, -0.49], [-1.31, -0.06, -1.43]]}, {"site": "O12", "mean": -2.0, "tensor": [[-0.92, -0.01, 0.29], [-0.07, -1.73, -1.12], [0.34, -1.43, -3.35]]}, {"site": "O13", "mean": -1.64, "tensor": [[-1.04, -0.34, 0.3], [-0.62, -2.22, 0.83], [0.48, 0.62, -1.66]]}, {"site": "O14", "mean": -2.07, "tensor": [[-1.34, 0.07, 0.48], [-0.06, -0.76, 0.15], [0.39, 0.1, -4.11]]}, {"site": "O15", "mean": -1.81, "tensor": [[-2.61, 0.38, -0.64], [0.21, -0.91, 0.25], [-0.6, 0.11, -1.92]]}, {"site": "O16", "mean": -1.66, "tensor": [[-2.58, 0.09, -0.1], [0.06, -0.85, -0.11], [-0.24, -0.01, -1.54]]}, {"site": "O17", "mean": -2.03, "tensor": [[-1.55, 0.9, 1.27], [0.54, -1.95, -0.94], [0.8, -1.16, -2.58]]}, {"site": "O18", "mean": -1.58, "tensor": [[-1.43, -0.5, 0.7], [-0.48, -1.79, 0.38], [0.37, 0.29, -1.53]]}, {"site": "O19", "mean": -1.91, "tensor": [[-2.14, 0.33, 0.99], [0.24, -0.89, -0.43], [1.55, -0.57, -2.71]]}, {"site": "O20", "mean": -2.23, "tensor": [[-0.97, -0.5, 0.19], [-0.45, -4.49, 0.93], [0.22, 0.91, -1.24]]}], "infrared_active_frequencies_cm-1": [53, 59, 67, 77, 82, 87, 92, 96, 101, 104, 108, 115, 120, 126, 130, 140, 145, 149, 153, 157, 165, 179, 189, 196, 200, 208, 222, 231, 233, 235, 239, 269, 282, 300, 312, 323, 330, 341, 367, 377, 384, 391, 408, 430, 462, 478, 490, 503, 513, 570, 584, 587, 592, 602, 605, 608, 617, 618, 619, 634, 647, 689, 756, 776, 848, 876, 903, 905, 928, 955, 975, 999, 1030, 1061, 1110, 1112, 1120, 1220, 1243, 1291, 1311], "permittivity_that_each_adds": [0.23, 0.05, 1.07, 0.97, 1.38, 0.99, 0.5, 0.82, 0.21, 0.82, 0.53, 1.35, 0.8, 0.51, 1.19, 0.25, 0.26, 0.31, 0.13, 0.08, 0.07, 0.28, 0.95, 0.75, 0.91, 0.09, 0.09, 0.01, 0.04, 0.04, 0.04, 0.06, 0.01, 0.05, 0.02, 0.01, 0.02, 0.01, 0.02, 0.01, 0.01, 0.03, 0.02, 0.02, 0.06, 0.0, 0.01, 0.0, 0.02, 0.01, 0.01, 0.01, 0.02, 0.0, 0.01, 0.0, 0.01, 0.05, 0.09, 0.01, 0.0, 0.18, 0.17, 0.14, 0.13, 0.01, 0.11, 0.05, 0.07, 0.0, 0.0, 0.03, 0.06, 0.02, 0.01, 0.04, 0.02, 0.04, 0.02, 0.03, 0.01], "other_optical_frequencies_cm-1": [32, 46, 54, 56, 63, 65, 71, 80, 89, 92, 100, 104, 113, 117, 117, 126, 127, 135, 142, 146, 148, 152, 164, 174, 180, 184, 199, 202, 212, 218, 224, 232, 236, 241, 266, 282, 294, 304, 324, 329, 345, 374, 385, 388, 393, 413, 430, 467, 470, 496, 504, 513, 575, 588, 590, 593, 607, 609, 612, 616, 619, 622, 637, 642, 686, 752, 769, 850, 890, 902, 914, 924, 952, 976, 1000, 1023, 1056, 1111, 1116, 1125, 1213, 1225, 1274, 1302], "highest_polar_longitudinal_frequency_cm-1": 1324}, "structure": {"cell": {"a": 8.175, "b": 8.328, "c": 11.792, "alpha": 82.3, "beta": 71.02, "gamma": 81.26}, "sites": [["Te", "2i", 0.0516, 0.2233, 0.2242], ["Te", "2i", 0.0714, 0.8195, 0.1577], ["Te", "2i", 0.4039, 0.2533, 0.3458], ["Te", "2i", 0.4321, 0.6904, 0.2626], ["S", "2i", 0.1869, 0.3448, 0.601], ["S", "2i", 0.2234, 0.8304, 0.5237], ["S", "2i", 0.2468, 0.388, 0.9565], ["S", "2i", 0.3087, 0.8962, 0.8799], ["O", "2i", 0.0293, 0.8614, 0.5887], ["O", "2i", 0.0819, 0.4856, 0.6545], ["O", "2i", 0.1108, 0.1892, 0.6717], ["O", "2i", 0.1246, 0.9221, 0.8781], ["O", "2i", 0.1403, -0.0041, 0.2154], ["O", "2i", 0.1725, 0.3394, 0.4757], ["O", "2i", 0.1711, 0.5264, 0.0252], ["O", "2i", 0.1991, 0.2313, 0.0376], ["O", "2i", 0.2009, 0.3832, 0.8478], ["O", "2i", 0.2284, 0.6719, 0.2203], ["O", "2i", 0.2583, 0.2749, 0.2438], ["O", "2i", 0.2417, 0.7012, 0.4413], ["O", "2i", 0.2905, 0.9751, 0.4521], ["O", "2i", 0.304, 0.878, 0.0087], ["O", "2i", 0.3024, 0.769, 0.6184], ["O", "2i", 0.3727, 0.3243, 0.5869], ["O", "2i", 0.3914, 0.7377, 0.8286], ["O", "2i", 0.4085, 0.0259, 0.8118], ["O", "2i", 0.446, 0.3749, 0.917], ["O", "2i", 0.4547, 0.4713, 0.3196]], "relaxed_in": "r²SCAN+rVV10", "starting_structure": "a calculated one from the Materials Project"}, "ground_state": {"method": "r²SCAN+rVV10", "program": "dft", "energy_above_hull_meV_per_atom": 0, "magnetic_order": "none"}, "notes_on_the_results": {"notes": ["Light that passes straight through the layers has indices of 1.832 and 1.994, which differ by 0.162.", "For a field straight across the layers the static permittivity is 11.2. Of the 17.5 that the ions add to the mean permittivity, 1.38 comes from the vibration at 82 cm⁻¹ (kinetic energy 56% O, 30% Te and 14% S). The lowest vibration that adds 0.1 or more is at 53 cm⁻¹ (83% O and 11% S), and adds 0.23. The polar vibrations' mean frequency, weighted by what each adds and taken over inverse squares, is 107 cm⁻¹.", "The lowest optical vibration's kinetic energy is 50% O and 46% Te, and the highest one's 55% O and 45% S.", "The structure's symmetry forbids piezoelectricity.", "The remaining notes are on the crystal's structure and ground state.", "The ground state's band edges weren't searched for again with spin–orbit coupling, so its gap with that may be too wide."]}, "run_times": {"this_property": ["r²SCAN+rVV10 finite-difference Γ-point phonons with their ground state (56 atoms, 18 k-points): 41 min on 16 vCPUs (AMD EPYC).", "r²SCAN DFPT permittivity and Born charges with their ground state (56 atoms, 18 k-points, further k-points of its own for the field's response): 59 s on 16 vCPUs (AMD EPYC).", "Together these used 11 vCPU-hours."]}}